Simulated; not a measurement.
{"material": "amorphous Zr₀.₈Ta₀.₂O₂.₁ on monolayer WS₂", "family": "amorphous insulators on monolayer channels", "design": {"channel": "WS2", "host": "Zr", "guest": "Ta", "share": 0.2, "nitrogen": 0}, "what": "one cell of amorphous Zr₀.₈Ta₀.₂O₂.₁", "formula": "Ta6Zr24O63", "method": "Quenched from the melt with the learned potential PET-MAD, which also gave the vibrations, and relaxed with its cell in r²SCAN (our DFT code). The gap with vibrations is from one snapshot, so its difference from the gap at rest is noisy. A gap is at Γ. It passes over one filled level for every 20 anions, and up to as many empty ones that are spread over fewer than ten atoms. The optical permittivity is from r²SCAN in VASP.", "check_against_measurements": {"summary": "This method failed its check, against 20 barriers for holes by photoemission on MoS₂ and WS₂ of one or more layers. A change of insulator was 1.31 eV off (root mean square), where 0.5 was allowed and predicting no change gives 1.28. The values were 1.0 eV off, and the worst, one each of TiO₂ and ZnO, 2.5 eV. Three changes of channel on silica were 0.95 eV off, against 0.57. Six conduction edges by internal photoemission were from 0.4 eV too low to 1.4 eV too high. These figures are from before hydrogen was tethered to the anions in the melt. The channel's gap, which the barrier for electrons subtracts, is unchecked, as are the density, the permittivity and the bonds.", "properties": {}}, "caveats": ["By our own rule, a cell is partly crystallised if its cations' strongest Bragg peak is over half a perfect crystal's. Glassy ones have 0.15 to 0.4 of it, and some lie between.", "The hybrid's gaps of these glasses can miss those of real films by about 2 eV either way. Silica's is 9.9 eV against a measured 8.9 (Afanas'ev and Stesmans, 2000)."], "quench_ps": 14.1, "partly_crystallised": false, "density_g_cm3": 5.793, "optical_permittivity_zz": 4.397, "gap_ev": {"r2scan": 3.882, "hse06": 4.97, "dielectric_dependent_pbe0": 5.525, "dielectric_dependent_pbe0_with_vibrations": 5.203}, "cations": {"Ta": {"anions_around": 6.667, "median_bond_angstrom": 2.033}, "Zr": {"anions_around": 6.458, "median_bond_angstrom": 2.143}}, "largest_force_left_ev_angstrom": 0.055, "structure_from_learned_potential": {"lattice_angstrom": [[10.784, 0.0, 0.0], [0.0, 10.784, 0.0], [0.0, 0.0, 10.784]], "sites_fractional": [["O", 0.4962, 0.237, 0.3806], ["O", 0.1465, 0.4316, 0.4259], ["O", 0.8102, 0.8788, 0.9627], ["Zr", 0.6011, 0.5019, 0.8199], ["Zr", 0.3401, 0.3709, 0.4276], ["Zr", 0.3253, 0.3897, 0.749], ["O", 0.1998, 0.5008, 0.6667], ["O", 0.9812, 0.5893, 0.7676], ["Zr", 0.5474, 0.629, 0.5183], ["O", 0.472, 0.0713, 0.5839], ["O", 0.22, 0.4762, 0.9047], ["Zr", 0.0099, 0.2691, 0.1315], ["Zr", 0.9529, 0.5939, 0.1807], ["Zr", 0.8891, 0.1068, 0.6706], ["O", 0.4066, 0.2198, 0.0664], ["O", 0.7177, 0.8656, 0.3369], ["O", 0.4268, 0.5751, 0.1084], ["Zr", 0.131, 0.6015, 0.5218], ["O", 0.9784, 0.9517, 0.3419], ["O", 0.9214, 0.2424, 0.7915], ["Ta", 0.6415, 0.9821, 0.957], ["O", 0.9573, 0.4245, 0.253], ["O", 0.502, 0.6875, 0.3039], ["O", 0.9382, 0.1223, 0.0326], ["O", 0.9232, 0.6542, 0.0067], ["O", 0.4763, 0.6039, 0.7068], ["O", 0.1121, 0.8118, 0.8719], ["Ta", 0.3199, 0.618, 0.2626], ["O", 0.7298, 0.7046, 0.5278], ["O", 0.1754, 0.3053, 0.0873], ["O", 0.6173, 0.8009, 0.05], ["O", 0.2151, 0.7319, 0.6618], ["O", 0.3504, 0.5658, 0.4501], ["O", 0.2172, 0.9949, 0.3163], ["O", 0.6701, 0.1694, 0.0128], ["Zr", 0.6297, 0.3275, 0.5087], ["Zr", 0.8422, 0.604, 0.6451], ["Ta", 0.7535, 0.694, 0.9887], ["O", 0.7378, 0.6511, 0.8129], ["O", 0.4209, 0.9424, 0.0102], ["O", 0.9958, 0.9788, 0.5674], ["Zr", 0.4228, 0.7909, 0.7386], ["O", 0.2733, 0.224, 0.7919], ["Zr", 0.6149, 0.0303, 0.6793], ["Zr", 0.9912, 0.955, 0.9649], ["O", 0.9933, 0.2191, 0.5445], ["O", 0.365, 0.4287, 0.2536], ["O", 0.9513, 0.4971, 0.5291], ["O", 0.6404, 0.0081, 0.1356], ["O", 0.1925, 0.0185, 0.9883], ["O", 0.2297, 0.9939, 0.55], ["Zr", 0.574, 0.858, 0.2352], ["Ta", 0.8048, 0.2492, 0.9206], ["O", 0.5822, 0.8735, 0.8046], ["O", 0.7955, 0.3288, 0.4212], ["O", 0.4786, 0.8006, 0.5632], ["O", 0.5246, 0.0894, 0.8493], ["O", 0.6218, 0.3472, 0.1801], ["O", 0.9771, 0.7317, 0.5643], ["O", 0.7675, 0.9572, 0.5935], ["O", 0.0835, 0.842, 0.0925], ["Ta", 0.9674, 0.3519, 0.4239], ["O", 0.7589, 0.6248, 0.1757], ["O", 0.7583, 0.0664, 0.8283], ["Zr", 0.1177, 0.8442, 0.2717], ["O", 0.8826, 0.3629, 0.0281], ["O", 0.0181, 0.2092, 0.3096], ["O", 0.6765, 0.4868, 0.6251], ["O", 0.6401, 0.5512, 0.997], ["O", 0.327, 0.7171, 0.9013], ["O", 0.2502, 0.2074, 0.4357], ["Zr", 0.3213, 0.4174, 0.0531], ["O", 0.179, 0.567, 0.1651], ["Zr", 0.5939, 0.5246, 0.199], ["O", 0.0124, 0.0106, 0.7906], ["Zr", 0.1409, 0.9075, 0.6881], ["O", 0.3013, 0.7869, 0.1707], ["O", 0.6995, 0.3512, 0.8311], ["O", 0.4463, 0.4112, 0.8914], ["O", 0.2003, 0.7111, 0.3764], ["Zr", 0.5498, 0.1799, 0.1764], ["Zr", 0.3736, 0.0656, 0.4326], ["Zr", 0.8563, 0.8497, 0.4618], ["Zr", 0.0903, 0.0801, 0.4349], ["O", 0.966, 0.7157, 0.3098], ["Ta", 0.2684, 0.8502, 0.0041], ["O", 0.442, 0.3639, 0.595], ["O", 0.7073, 0.1913, 0.6155], ["O", 0.4754, 0.0098, 0.2878], ["O", 0.589, 0.4842, 0.3948], ["Zr", 0.1471, 0.6266, 0.8207], ["O", 0.3077, 0.9413, 0.7853], ["Zr", 0.3476, 0.1063, 0.9124]]}, "structure_after_r2scan": {"lattice_angstrom": [[10.454, -0.242, -0.201], [-0.242, 10.905, -0.131], [-0.201, -0.131, 10.781]], "sites_fractional": [["O", 0.4909, 0.2423, 0.3766], ["O", 0.1456, 0.4307, 0.4325], ["O", 0.8118, 0.8792, 0.9663], ["Zr", 0.6065, 0.4964, 0.8162], ["Zr", 0.344, 0.3751, 0.4214], ["Zr", 0.3142, 0.384, 0.7446], ["O", 0.1919, 0.5021, 0.6706], ["O", 0.9763, 0.5681, 0.7853], ["Zr", 0.5532, 0.628, 0.5204], ["O", 0.4765, 0.0777, 0.5745], ["O", 0.2383, 0.4766, 0.9083], ["Zr", 0.0138, 0.2711, 0.131], ["Zr", 0.9518, 0.5932, 0.1961], ["Zr", 0.8882, 0.1032, 0.668], ["O", 0.398, 0.2022, 0.0489], ["O", 0.7019, 0.8733, 0.3432], ["O", 0.423, 0.5785, 0.1166], ["Zr", 0.1414, 0.6061, 0.5198], ["O", 0.9746, 0.9436, 0.3292], ["O", 0.9323, 0.2384, 0.7922], ["Ta", 0.6426, 0.981, 0.9593], ["O", 0.9533, 0.4222, 0.2549], ["O", 0.506, 0.6909, 0.3175], ["O", 0.9463, 0.1221, 0.0279], ["O", 0.9252, 0.6581, 0.0227], ["O", 0.4778, 0.5992, 0.7068], ["O", 0.1145, 0.8057, 0.8712], ["Ta", 0.3188, 0.6268, 0.2706], ["O", 0.7387, 0.696, 0.5182], ["O", 0.1818, 0.3164, 0.0839], ["O", 0.6165, 0.7972, 0.0579], ["O", 0.2292, 0.7244, 0.6674], ["O", 0.347, 0.5693, 0.4568], ["O", 0.2125, 0.0051, 0.3061], ["O", 0.6669, 0.173, 0.0129], ["Zr", 0.627, 0.3151, 0.5212], ["Zr", 0.8527, 0.6069, 0.6519], ["Ta", 0.7548, 0.6981, 0.9922], ["O", 0.7425, 0.6546, 0.8152], ["O", 0.4374, 0.9513, 0.0104], ["O", 0.9859, 0.982, 0.5551], ["Zr", 0.4188, 0.7763, 0.7429], ["O", 0.2594, 0.2169, 0.7754], ["Zr", 0.6066, 0.0002, 0.672], ["Zr", 0.0004, 0.9575, 0.9592], ["O", 0.9889, 0.2206, 0.5409], ["O", 0.322, 0.4451, 0.2515], ["O", 0.9518, 0.5058, 0.5263], ["O", 0.6534, 0.0114, 0.1402], ["O", 0.2024, 0.0173, 0.9786], ["O", 0.2224, 0.9865, 0.539], ["Zr", 0.5559, 0.8667, 0.2244], ["Ta", 0.8056, 0.2441, 0.9108], ["O", 0.5823, 0.8658, 0.8187], ["O", 0.7833, 0.3309, 0.4205], ["O", 0.5047, 0.8105, 0.5834], ["O", 0.5305, 0.0827, 0.8355], ["O", 0.5523, 0.3633, 0.1548], ["O", 0.9948, 0.7439, 0.5925], ["O", 0.7664, 0.9411, 0.6013], ["O", 0.0972, 0.8529, 0.0928], ["Ta", 0.9641, 0.3524, 0.4267], ["O", 0.7583, 0.631, 0.1862], ["O", 0.763, 0.062, 0.8302], ["Zr", 0.1228, 0.8405, 0.2748], ["O", 0.884, 0.3587, 0.0261], ["O", 0.0092, 0.2117, 0.3079], ["O", 0.6813, 0.4883, 0.6238], ["O", 0.6382, 0.5531, 0.9948], ["O", 0.3326, 0.72, 0.9135], ["O", 0.2472, 0.212, 0.4394], ["Zr", 0.3515, 0.3982, 0.0519], ["O", 0.1513, 0.6212, 0.1884], ["Zr", 0.5903, 0.5363, 0.2082], ["O", 0.0173, 0.0005, 0.7821], ["Zr", 0.1302, 0.8938, 0.6731], ["O", 0.3279, 0.7997, 0.1774], ["O", 0.7031, 0.3455, 0.82], ["O", 0.4547, 0.3938, 0.8802], ["O", 0.2246, 0.7341, 0.3939], ["Zr", 0.5435, 0.1748, 0.1653], ["Zr", 0.3696, 0.0743, 0.4249], ["Zr", 0.8512, 0.8471, 0.4544], ["Zr", 0.0818, 0.082, 0.4274], ["O", 0.9722, 0.7107, 0.3393], ["Ta", 0.2743, 0.8543, 0.0083], ["O", 0.4391, 0.3646, 0.5976], ["O", 0.7105, 0.1759, 0.6096], ["O", 0.4708, 0.0242, 0.2757], ["O", 0.5686, 0.4781, 0.3959], ["Zr", 0.1518, 0.618, 0.8275], ["O", 0.3112, 0.9339, 0.7754], ["Zr", 0.3484, 0.0993, 0.8811]]}, "run_times": ["r²SCAN and HSE06 on the channel in our DFT code, 2 runs (3 to 12 atoms): 22 to 28 s each on 16 vCPUs (AMD EPYC, Intel Xeon).", "melt, quench and vibrations of the glass with PET-MAD, 6 runs (93 atoms): 1,764 to 1,951 s each on 4 vCPUs (AMD EPYC).", "r²SCAN relaxation of the glass in our DFT code, 6 runs (93 atoms): 109 to 373 s each on 16 vCPUs (AMD EPYC, Intel Xeon).", "levels of the glass in our DFT code, once with HSE06 and twice with dielectric-dependent PBE0, 6 runs (93 atoms): 173 to 375 s each on 16 vCPUs (AMD EPYC).", "melt and quench of the film with PET-MAD, 16 runs (136 atoms): 1,076 to 2,406 s each on 4 vCPUs (AMD EPYC, Intel Xeon).", "relaxation of the sheet on the film with PET-MAD and D3, 16 runs (172 atoms): 397 to 988 s each on 4 vCPUs (AMD EPYC).", "r²SCAN+rVV10 relaxation of the stack in our DFT code, 16 runs (172 atoms): 67 to 182 s each on 16 vCPUs (AMD EPYC, Intel Xeon)."]}